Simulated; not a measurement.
{"formula": "LiCeCuS3", "space_group": "P2_1/m", "property": "electric field gradients and quadrupole couplings", "method": {"name": "r²SCAN", "program": "dft", "known_error": "In our tests on 74 crystals, 83 quadrupole couplings of various elements lay typically 10% from the measured ones, and within 25% four times in five, though small ones can be far off."}, "notes": ["The gradients are for atoms at rest. Vzz is the tensor's principal value of largest size. A coupling is the size of eQVzz/h, for the isotope's tabulated quadrupole moment Q (Stone, IAEA, INDC(NDS)-0833, 2021). A site's number counts its element's sites in the structure's order.", "Spin–orbit coupling is left out, which can move the gradients at and beside Ce. In our tests it moved some heavy elements' by next to nothing, and Bi's in Bi₂Se₃ by over half.", "The remaining notes are on the crystal's structure and ground state.", "r²SCAN leaves the 4f electron of trivalent Ce at the Fermi level, which can make an insulator a metal. A partly filled 4f shell has several states in r²SCAN, and a calculation can end in one that is up to 0.1 eV per atom above the lowest.", "r²SCAN puts Cu's and Ag's filled d levels too high, so such a compound's gap is typically 0.6 to 1.1 eV too narrow, and can close."], "caution": "Some of these results are doubtful; see the notes after them.", "structure": {"cell": {"a": 7.559, "b": 3.766, "c": 8.274, "beta": 103.22}, "sites": [["Li", "2e", 0.1513, 0.25, 0.1476], ["Ce", "2e", 0.6913, 0.25, 0.2321], ["Cu", "2e", 0.5958, 0.25, 0.5918], ["S", "2e", 0.081, 0.25, 0.8373], ["S", "2e", 0.2697, 0.25, 0.4935], ["S", "2e", 0.5892, 0.25, 0.8647]], "relaxed_in": "r²SCAN", "starting_structure": "a calculated one from the Alexandria database"}, "values": {"sites": {"Li": {"Vzz_1e21_V_per_m2": -0.04, "asymmetry": 0.43, "isotope": "7Li", "quadrupole_coupling_size_MHz": 0.038, "highest_NQR_line_MHz": 0.02}, "Ce": {"Vzz_1e21_V_per_m2": null}, "Cu": {"Vzz_1e21_V_per_m2": 0.25, "asymmetry": 0.83, "Vzz_axis": "towards a neighbouring S", "isotope": "63Cu", "quadrupole_coupling_size_MHz": 1.33, "highest_NQR_line_MHz": 0.737}, "S1": {"Vzz_1e21_V_per_m2": -1.05, "asymmetry": 0.7, "isotope": "33S", "quadrupole_coupling_size_MHz": 1.76, "highest_NQR_line_MHz": 0.951}, "S2": {"Vzz_1e21_V_per_m2": -3.99, "asymmetry": 0.17, "isotope": "33S", "quadrupole_coupling_size_MHz": 6.7, "highest_NQR_line_MHz": 3.37}, "S3": {"Vzz_1e21_V_per_m2": 3.65, "asymmetry": 0.15, "isotope": "33S", "quadrupole_coupling_size_MHz": 6.13, "highest_NQR_line_MHz": 3.08}}}, "ground_state": {"method": "r²SCAN", "program": "dft", "energy_above_hull_meV_per_atom": 33, "magnetic_order": "none"}, "notes_on_the_results": {"notes": ["In 10²¹ V/m², Vzz comes out as −12.4 (asymmetry 0.79) at Ce. That isn't given as a value, since the f shell may be partly filled, and this calculation can't be relied on for which of its orbitals are filled.", "By Löwdin's projections, Cu's d orbitals hold 9.72 electrons, and dxy + dx²−y² − (dxz + dyz)/2 − dz² is +0.02, with z along the axis of Vzz. These counts move charge from anions to cations, so they compare only between sites with like neighbours, and to about 0.03 electron. A positive imbalance makes Vzz more positive, but uneven p orbitals, which aren't counted, often outweigh it.", "Where the asymmetry is near 1, Vzz's sign and axis say little.", "The remaining notes are on the crystal's structure and ground state.", "Its Ce comes out tetravalent, with no moment, which is doubtful in a compound without N, O, F or Cl: in our tests Ce was trivalent in all 30 such compounds that had a gap and a measured structure, though most of their formulas ask for that. So the real crystal, if it exists, may have moments on Ce, and then a narrower gap or none, whatever the method's usual error."]}, "run_times": {"this_property": ["r²SCAN single point with electric field gradients (12 atoms, 168 k-points): 89 s on 4 vCPUs (Intel Xeon).", "r²SCAN single point (12 atoms, 168 k-points): 66 s on 4 vCPUs (Intel Xeon).", "Together these used 10 vCPU-minutes."]}}